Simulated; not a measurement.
{"formula": "Bi2CuTiS5", "space_group": "Cmc2_1", "property": "magnetic ground state among collinear orders", "method": {"name": "r²SCAN+rVV10", "program": "dft", "known_error": "On metals with no moment on V to Ni or in an f shell in our tests, it told rightly whether a magnet has a net moment or is an antiferromagnet in 4 of 7, gave moments to 7 of 18 that have no magnetic order, and made weak magnets' moments several times too large. Its competing phases and elements may have used any of our builds. Put on one zero, their energies agreed within 0.13 meV per atom in nine of ten, but about one magnetic run in fifty ended in another state."}, "notes": ["The moments are spins alone, and a site's is that within a sphere whose radius is about 0.4 of its atom's shortest bond.", "The values with spin–orbit coupling rest on a further run, with no atom moved and the spins started along c. All the others leave it out.", "The polarisation is averaged over about 0.1 eV.", "r²SCAN+rVV10 can give a metal moments that are too large, or that the real one lacks, and can choose the wrong order."], "caution": "Some of these results are doubtful; see the notes after them.", "values": {"magnetic_order": "ferromagnetic", "kind_of_order_is_decided_in_this_method": false, "net_moment_μB_per_formula_unit": 0.43, "magnetisation_T": 0.027, "site_moments_μB": {"Ti": 0.28}, "spin_polarisation_at_fermi_level_percent": 44, "with_spin_orbit": {"sizes_of_spin_moments_μB": {"Ti": 0.08}, "net_spin_moment_μB_per_formula_unit": 0.11}, "without_it_on_the_same_k_points": {"sizes_of_spin_moments_μB": {"Ti": 0.28}, "net_spin_moment_μB_per_formula_unit": 0.35}, "list_of_orders": [{"order": "parallel spins", "energy_meV_per_magnetic_atom": 0}, {"order": "spins opposed in none of the Ti–Ti pairs at 6.75 Å and all at 8.40 Å", "energy_meV_per_magnetic_atom": 0.2}, {"order": "spins opposed in all of the Ti–Ti pairs at 6.75 Å and all at 8.40 Å", "energy_meV_per_magnetic_atom": 1.5}, {"order": "spins opposed in half of the Ti–Ti pairs at 6.75 Å and all at 8.40 Å", "energy_meV_per_magnetic_atom": 1.9}]}, "structure": {"cell": {"a": 3.635, "b": 16.402, "c": 12.33}, "sites": [["Bi", "4a", 0, 0.1239, 0], ["Bi", "4a", 0, 0.1207, 0.3542], ["Cu", "4a", 0, 0.4351, 0.1343], ["Ti", "4a", 0, 0.1869, 0.7051], ["S", "4a", 0, 0.0482, 0.7414], ["S", "4a", 0, 0.2852, 0.3465], ["S", "4a", 0, 0.3057, 0.071], ["S", "4a", 0, 0.3487, 0.6938], ["S", "4a", 0, 0.4938, 0.4781]], "relaxed_in": "r²SCAN+rVV10", "starting_structure": "a calculated one from the Alexandria database"}, "ground_state": {"method": "r²SCAN+rVV10", "program": "dft", "energy_above_hull_meV_per_atom": 95}, "notes_on_the_results": {"notes": ["By their coarse meshes of k-points, the list's energies can be several meV off.", "The magnetic order is undecided, since the lowest states are too close to rank with confidence. One of them has opposed spins and no net moment, and the values are for another.", "This is the lowest state found from ten collinear starts. The list's distances and energies, per Ti, are from rougher runs with fewer k-points, on the structure relaxed from parallel spins. With the two compared states relaxed and with the full k-points, the best other state lies 0.2 meV per Ti higher. The list leaves out further states, from +2.2 up."]}}